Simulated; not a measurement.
{"formula": "Rb2PbO3", "space_group": "Pnma", "property": "point defect", "of": {"defect": "Cl on O's site", "site": ["O", "4c", 0.3376, 0.25, 0.3885]}, "method": {"name": "r²SCAN supercell at one k-point, searched from several starting structures in PBEsol, relaxed in VASP, given its energies by single points in our DFT code, corrected for its size, and set against HSE06's band edges", "program": "VASP 6.6.1 for the supercells' structures, with our DFT code for their energies, our DFT code for the band edges and the permittivity, and pydefect 0.10.1 for the correction", "known_error": "Twenty donors' levels were 0.15 eV from measured ones on average, but the seven deeper than 0.1 eV were 0.4 off and the worst 1.4; formation energies were 0.5 eV off for Schottky and Frenkel pairs, nearly all in halides, and a like calculation of neutral oxygen vacancies was 0.8 eV off. All those tests but the oxygen vacancies' had VASP's energies for the supercells, and not our DFT code's. The cells weren't relaxed again in our DFT code, which would usually change the energies only slightly."}, "notes": ["Charges from +1 to −1 were calculated, in a supercell of 48 atoms whose images lie 9.6 Å apart. There, at one mean-value k-point, away from Γ, VASP relaxed eleven defect structures with PBEsol, and then, with r²SCAN, the best at each charge that the defect held. A relaxation stops, often at its first step in the second functional, once it is predicted to gain under 4 meV more in the first or 8 meV in the second, and that gain is counted. One that runs out of steps may have up to 50 meV left. The size correction (after Kumagai and Oba) uses a static permittivity of 7.5 to 12.8 by axis. Of two sites it is on the one that is lowest at a charge of +1, by 0.77 eV in PBEsol. Its other charges were started only there, and on another site its levels may differ.", "Only the nearest neighbours are listed, so longer bonds may be left out. In such a compound of Pb, HSE06's gap may be too wide as well as too narrow, and the levels' depths err with it. The edges' error also passes into the formation energies of charged states, and of those with a shallow or localised carrier.", "The remaining notes are on the crystal's structure and ground state.", "The gap in r²SCAN is typically 20 to 30% too narrow, by our tests."], "caution": "Some of these results are doubtful; see the notes after them.", "values": {"host_band_gap_eV": 2.74, "stable_charges": [1, 0], "further_charges_may_be_stable": true, "transition_levels": [{"charges": "+1/0", "above_valence_band_eV": null, "below_conduction_band_eV": null}], "formation_energy_with_fermi_level_at_valence_band_top_eV": {"+1": -0.39, "0": null, "-1": 4.62}, "formation_energy_with_fermi_level_in_mid_gap_eV": 0.98, "growth_for_these_energies": {"favours_the_defect": "most", "chemical_potentials_from_elements_at_0_K_eV": {"Cl": -2.89, "O": -1.1}, "in_equilibrium_with": ["O₂ gas at 1000 K and 1 bar", "solid RbCl from the Materials Project", "solid Rb₂Pb₂O₃ from the Materials Project"]}, "unpaired_electrons": {"+1": 0, "0": 1}}, "structure": {"cell": {"a": 6.061, "b": 10.911, "c": 7.392}, "sites": [["Rb", "8d", 0.2346, 0.087, 0.1076], ["Pb", "4c", 0.2657, 0.25, 0.6571], ["O", "4c", 0.3376, 0.25, 0.3885], ["O", "8d", 0.0068, 0.1201, 0.7289]], "relaxed_in": "r²SCAN", "starting_structure": "a measured one from the Crystallography Open Database"}, "ground_state": {"method": "r²SCAN", "program": "our DFT code", "energy_above_hull_meV_per_atom": 0, "magnetic_order": "none"}, "notes_on_the_results": {"notes": ["Aligned by the mean electrostatic potential, HSE06's valence-band top lies 0.64 eV below r²SCAN's, and its conduction-band bottom 0.24 eV above r²SCAN's, whose gap is 1.85 eV with the supercell's settings. These values leave out spin–orbit coupling, which hardly changes the ground state's gap. Unless it is said below, a deep level stays put while those edges move, so its depth changes by that edge's shift.", "The formation energies and levels are from single points in our DFT code with r²SCAN, at the same k-point, on the structures that VASP relaxed: the perfect cell's and the defect's at charges of +1, 0 and −1, and also as the trapped electron distorts it. The elements' energies are our DFT code's too, as the chemical potentials are. The structures, the spins, the orbitals that decide which states count and the relaxation that follows a capture are VASP's. So are r²SCAN's own gap and band edges above.", "It isn't known whether the defect can turn negative.", "At a charge of +1, it has 1 Pb at 2.53 Å and 4 Rb at 3.10 to 3.32 Å, where O had 1 Pb at 2.03 Å and 4 Rb at 2.80 to 2.99 Å, and lies 0.3 Å off the site. At a charge of 0 the defect has the localised electron. 25% of its orbital is on one Pb, with 54% in all on four O and 7% on one Cl nearby. The Pb's 4 bonds to O, of 2.12 Å, lengthen by 0.13 Å, and its bond to Cl, of 2.53 Å, lengthens by 0.11 Å.", "At a charge of −1 it or the atoms near it can rearrange, but the best such structure that was found misses being stable by 0.43 eV where it comes nearest: it has 4 Rb at 2.91 to 3.06 Å, 1 Pb at 2.99 Å and 2 O at 3.09 to 3.52 Å, where O had 1 Pb at 2.03 Å, 4 Rb at 2.80 to 2.99 Å and 1 O at 3.66 Å, and lies 1.0 Å off the site.", "The following capture's numbers are only for information, and aren't settled, since the energy of one of its two charges isn't. At a charge of 0 the defect can capture a hole from the valence-band top, which frees 1.85 eV. The atoms then move, by 3.1 amu^½ Å in mass-weighted distance, and give 0.97 eV to phonons, so the emission peaks at 0.88 eV. Of that relaxation, 0.31 eV is the correction for the cell's size, mostly for the ions' polarisation beyond it. The motion and its forces are only those within the cell. By the forces that set off that motion, the phonons' mean energy is 51 meV, and so the Huang–Rhys factor is 19. That makes the band 0.52 eV wide at half its height in the cold, and 0.60 eV at 300 K. The two states' parabolas cross 0.20 eV up, which is the classical barrier to capture without light. Any error in HSE06's gap passes into these energies.", "At a charge of 0 the electron is loosely trapped. In our tests such ones came out up to 1.1 eV deeper than in HSE06, so that charge's energy and levels aren't settled.", "These numbers aren't settled, and are only for information. With the Fermi level at the valence-band top, the formation energy came out at 1.46 eV at a charge of 0. A localised carrier's energy is from an orbital of the distorted cell without it, and moves with its band edge from r²SCAN to HSE06. Counted from the valence-band top, the runs put the level (+1/0) at 1.85 eV.", "Cl₂ and O₂ are taken as no richer than at 1000 K and 1 bar, and all else is at 0 K. With the Fermi level less than 0.39 eV above the valence-band top its energy is below zero, so it would form until it had pushed the Fermi level back. The supercell's shape and volume were held, and the strain around this Cl reaches its images, so the formation energies may be too high or too low."]}, "run_times": {"this_property": ["Our DFT code, r²SCAN single point (24 atoms, 24 k-points): 15 s on 4 vCPUs (Intel Xeon).", "Our DFT code, HSE06 single point with band energies (24 atoms, 24 k-points, bands at 1 k-point): 97 s on 16 vCPUs (AMD EPYC).", "Our DFT code, r²SCAN single point with band energies (24 atoms, 54 k-points, bands at 4 k-points): 31 s on 4 vCPUs (Intel Xeon).", "Our DFT code, r²SCAN DFPT Γ-point phonons, permittivity and Born charges with their ground state (24 atoms, 36 k-points, further k-points of its own for the field's response): 3.9 min on 16 vCPUs (Intel Xeon).", "pydefect, finite-size charge corrections, 14 runs: 2 to 5 s each on 4 vCPUs, summing to 50 s.", "Our DFT code, r²SCAN single point, 5 runs (48 atoms, 1 k-point): from 16 s to 29 s (spin-polarised) on 4 vCPUs (Intel Xeon), summing to 1.8 min.", "Our DFT code, r²SCAN single point with band energies (24 atoms, 54 k-points, bands at 12 k-points): 35 s on 4 vCPUs (Intel Xeon).", "Its runs, timed or not, include those on the perfect crystal, and any on an element, but not those behind its hull of competing phases."]}}